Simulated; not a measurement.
{"formula": "Fr2NaCu2Cl6", "space_group": "C2/m", "property": "relaxed structure and formation energy", "method": {"name": "r²SCAN+rVV10", "program": "dft", "known_error": "On compounds with a large volume per atom in our tests, it missed measured formation enthalpies by 0.06 eV per atom and volumes by 1.7% on average."}, "notes": ["The values with spin–orbit coupling rest on a further run, with no atom moved and the spins started along c. All the others leave it out.", "The hull is built from a list of measured and predicted phases of these elements, in the same method. Most of those were relaxed by a learned potential and then loosely by DFT, which in a few left the potential's cell as it was.", "The states at the Fermi level are averaged over about 0.1 eV.", "A label such as Cl1 counts that element's sites, in the structure's order.", "The formation energy is relative to bcc Fr (a calculated form, as the solid has never been made), bcc Na, fcc Cu and Cl₂ molecules.", "Our list of phases has no other structure of this formula, so none was compared.", "Nearly all the compounds of Fr from which the hull is built are copies of like elements' compounds, so a missing competing phase is likelier than usual.", "r²SCAN binds monovalent Cu in halides too weakly against divalent Cu and the metal, by 0.3 to 0.5 eV for each Cu atom in our tests against measurement. So it makes the real CuCl, CuBr and CuI unstable, and halides with less Cu too stable.", "Francium has no stable isotope, so this crystal is radioactive.", "Without a U, r²SCAN+rVV10 can turn an insulating oxide or halide with moments into a metal.", "r²SCAN+rVV10 can give a metal moments that are too large, or that the real one lacks, and can choose the wrong order."], "caution": "Some of these results are doubtful; see the notes after them.", "values": {"formation_energy_eV_per_atom": -1.56, "energy_above_hull_meV_per_atom": 27, "band_gap_eV": 0.0, "states_at_fermi_level_per_eV_per_atom": 0.58, "unenhanced_sommerfeld_coefficient_mJ_per_K2_per_mol_of_atoms": 1.37, "density_g_per_cm3": 4.29, "volume_Å3_per_atom": 28.49, "magnetic_order": "ferromagnetic", "kind_of_order_is_decided_in_this_method": false, "net_moment_μB_per_formula_unit": 1.0, "formation_energy_with_spin_orbit_eV_per_atom": -1.56, "band_gap_with_spin_orbit_eV": 0.0, "states_at_fermi_level_with_spin_orbit_per_eV_per_atom": 0.59, "dimensions_of_bonding": 3, "is_polar": false, "nearest_neighbours_Å": {"Cu–Cl": 2.18, "Na–Cl": 2.72, "Fr–Cl": 3.62}, "neighbours": {"Fr": "10 Cl at 3.62 to 3.89 Å and 1 Cu at 3.77 Å [2 more Cl at 4.32 Å]", "Na": "6 Cl (4 at 2.72 and 2 at 2.74 Å) [NaCl₆ octahedron, angles 84 to 96°]", "Cu": "3 Cl (1 at 2.18 and 2 at 2.19 Å) and 1 Cu at 2.75 Å [CuCl₃ trigonal plane]", "Cl1": "1 Cu at 2.18 Å, 1 Na at 2.74 Å and 4 Fr (2 at 3.66, 1 at 3.79 and 1 at 3.89 Å)", "Cl2": "1 Cu at 2.19 Å, 1 Na at 2.72 Å and 3 Fr (1 at 3.62, 1 at 3.69 and 1 at 3.81 Å)"}, "lowest_mixture_of_other_formulas": [{"formula": "FrCuCl3", "space_group": "P6_122", "share_of_atoms": 0.455, "formation_energy_eV_per_atom": -1.452, "structure_is_by_analogy": true}, {"formula": "Fr2CuCl4", "space_group": "Cmce", "share_of_atoms": 0.318, "formation_energy_eV_per_atom": -1.689, "structure_is_by_analogy": true}, {"formula": "NaCl", "space_group": "Fm-3m", "share_of_atoms": 0.182, "formation_energy_eV_per_atom": -2.147, "structure_is_from": "the Materials Project"}, {"formula": "Cu", "share_of_atoms": 0.045}], "energy_above_that_mixture_meV_per_atom": 27}, "structure": {"cell": {"a": 13.1, "b": 7.293, "c": 7.677, "beta": 121.29}, "sites": [["Fr", "4i", 0.2358, 0, 0.7178], ["Na", "2a", 0, 0, 0], ["Cu", "4i", 0.4264, 0, 0.2914], ["Cl", "4i", 0.2444, 0, 0.2318], ["Cl", "8j", 0.0159, 0.2533, 0.2739]], "relaxed_in": "r²SCAN+rVV10", "before_relaxation": {"source": "a guess, made by putting other elements into another crystal's structure, with its cell estimated from like compounds, by learned potentials and a fit to DFT's volumes", "space_group": "C2/m", "cell": {"a": 12.823, "b": 7.253, "c": 8.14, "beta": 117.9}, "sites": [["Fr", "4i", 0.2182, 0, 0.707], ["Na", "2a", 0, 0, 0], ["Cu", "4i", 0.4389, 0, 0.2566], ["Cl", "4i", 0.2496, 0, 0.1756], ["Cl", "8j", 0.0379, 0.2443, 0.2863]]}}, "notes_on_the_results": {"notes": ["DFT reaches this structure both by itself and after a learned potential has taken the relaxation's first steps. No distortion of lower symmetry was looked for, except any that an order of spins or orbitals brings, so the crystal may be unstable against one.", "The crystal's relaxation moved far from the starting structure.", "Through its 6 Cl, Na shares corners with 6 Cu. Through its 3 Cl, Cu shares corners with 3 Na. That count leaves out Fr.", "The magnetic order is undecided, since the lowest states are too close to rank with confidence.", "Its Fermi level lies about 0.2 eV above a gap of about 0.3 eV, with 1 electron between them for every 11 atoms, and about 0.2 eV below a gap of about 3.2 eV, with 1 hole between them for every 11 atoms."]}, "run_times": {"relaxation_and_ground_state": ["The learned potential PET-MAD, first guess at the structure, which DFT may not use (11 atoms): 16 s on 4 vCPUs (Intel Xeon).", "r²SCAN+rVV10 single point, 3 runs (11 atoms): from 34 s (100 k-points, light settings) to 92 s (30 k-points, spin-polarised) on 4 vCPUs (Intel Xeon), summing to 3.6 min.", "r²SCAN+rVV10 single point, 25 runs (spin-polarised): from 12 s (11 atoms, 128 k-points, light settings) to 5.2 min (22 atoms, 192 k-points) on 16 vCPUs, summing to 21 min.", "r²SCAN+rVV10 single point (44 atoms, 96 k-points, spin-polarised): 13 min on 32 vCPUs (Intel Xeon).", "r²SCAN+rVV10 relaxation, 3 runs (11 atoms, spin-polarised): from 46 s (48 k-points, 2 steps) to 6.5 min (5×5×5 k-mesh, 7 steps) on 16 vCPUs (Intel Xeon), summing to 10 min.", "r²SCAN+rVV10 single point with band energies, 2 runs (11 atoms, 384 k-points, spin-polarised): 2.6 min (bands at 6 k-points) and 3.1 min (bands at 226 k-points) on 16 vCPUs (Intel Xeon).", "r²SCAN+rVV10 single point with density of states (11 atoms, 4×4×4 k-mesh, 8×8×8 k-mesh for the density of states, spin-polarised): 81 s on 16 vCPUs (Intel Xeon).", "r²SCAN+rVV10+SOC single point with density of states (11 atoms, 4×4×4 k-mesh, 8×8×8 k-mesh for the density of states): 7.3 min on 16 vCPUs (Intel Xeon).", "Together these used 19 vCPU-hours."]}}